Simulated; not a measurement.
{"formula": "La2Pd4GaSb3", "space_group": "P-4m2", "property": "Mössbauer parameters", "of": {"nucleus": "121Sb"}, "method": {"name": "r²SCAN", "program": "dft", "known_error": "In our tests its isomer shifts missed 16 measured ones by 0.5 mm/s on average, and its quadrupole couplings missed 83 measured ones of various elements, three of them Sb's, by 10% in the median."}, "notes": ["The parameters are for atoms at rest. Velocities are for the γ ray of 37.13 keV. The coupling is eQVzz, for the ground level's tabulated quadrupole moment Q of −543 mb (Stone, IAEA, INDC(NDS)-0833, 2021). A site's number counts its element's sites in the structure's order.", "The isomer shift is against InSb, from the density at the nucleus by a straight line that is fitted to the measured shifts of 16 sites. In our tests that line put InSb itself at +0.47 mm/s, and not at zero. How well it ranks similar crystals hasn't been tested.", "Spin–orbit coupling is left out, which can move the gradients at and beside Sb. In our tests it moved some heavy elements' by next to nothing, and Bi's in Bi₂Se₃ by over half."], "values": {"sites": {"Sb1": {"isomer_shift_mm_per_s": 1.33, "quadrupole_coupling_mm_per_s": 6.21, "Vzz_1e21_V_per_m2": -14.2, "asymmetry": 0, "Vzz_axis": "along c"}, "Sb2": {"isomer_shift_mm_per_s": 1.8, "quadrupole_coupling_mm_per_s": -2.14, "Vzz_1e21_V_per_m2": 4.89, "asymmetry": 0.71, "Vzz_axis": "along c (towards a neighbouring Pd)"}}, "mean_isomer_shift_mm_per_s": 1.64}, "structure": {"cell": {"a": 4.536, "c": 10.675}, "sites": [["La", "2g", 0, 0.5, 0.2488], ["Pd", "1a", 0, 0, 0], ["Pd", "1b", 0.5, 0.5, 0], ["Pd", "2g", 0, 0.5, 0.6212], ["Ga", "1c", 0.5, 0.5, 0.5], ["Sb", "1d", 0, 0, 0.5], ["Sb", "2g", 0, 0.5, 0.8657]], "relaxed_in": "r²SCAN", "starting_structure": "a calculated one from the Alexandria database"}, "ground_state": {"method": "r²SCAN", "program": "dft", "energy_above_hull_meV_per_atom": 15, "magnetic_order": "none"}, "notes_on_the_results": {"notes": ["By Löwdin's projections, Sb1's valence shell holds 1.49 s and 3.42 p electrons, of which the p orbital along the axis of Vzz holds 1.26 electrons, and the two across it 1.08 each on average; Sb2's valence shell holds 1.52 s and 3.60 p electrons, of which the p orbital along the axis of Vzz holds 1.16 electrons, and the two across it 1.22 each on average. These counts move charge from anions to cations, so they compare only between sites with like neighbours, and to about 0.03 electron. In our tests an imbalance of under 0.2 electron followed the gradient poorly. In a few test crystals an s electron was worth about −19 mm/s of shift, and a p electron +1."]}, "run_times": {"this_property": ["r²SCAN single point with electric field gradients (10 atoms, 1,800 k-points): 33 s on 16 vCPUs (AMD EPYC).", "r²SCAN single point with electric field gradients (10 atoms, 800 k-points): 62 s on 4 vCPUs (AMD EPYC).", "r²SCAN single point (10 atoms, 384 k-points): 26 s on 4 vCPUs (AMD EPYC).", "Together these used 15 vCPU-minutes."]}}